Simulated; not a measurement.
{"formula": "Sn3P2Se6", "space_group": "P-3", "property": "Bader charges", "method": {"name": "r²SCAN+rVV10, with Bader's analysis of the density", "program": "our DFT code", "known_error": "In our tests on over 100 crystals, our DFT code's and VASP's mean charges of an element differed by 0.01 e in the median, and by about 0.3 e at most, in perchlorates, where our DFT code's match a calculation with all the electrons."}, "notes": ["A Bader charge is not an oxidation state: in a salt it's usually smaller, and in an alloy it also counts how the atoms share the space.", "Our own script averages the atoms' charges, and gives any maximum of the density on a bond between two like atoms of a non-metal or metalloid to those atoms.", "Electrons between the atoms, as in an electride, count as an atom's unless the density has a maximum there.", "The values leave out spin–orbit coupling."], "caution": "The crystal's structure or ground state is in some doubt; see the notes after the results.", "values": {"mean_charges_e": {"Sn": 0.97, "P": 0.28, "Se": -0.58}, "mean_basin_volumes_Å3": {"Sn": 24.1, "P": 19.4, "Se": 30.9}}, "structure": {"cell": {"a": 7.235, "c": 6.535}, "sites": [["Sn", "1a", 0, 0, 0], ["Sn", "2d", "1/3", "2/3", 0.3459], ["P", "2d", "1/3", "2/3", 0.8909], ["Se", "6g", 0.0909, 0.3627, 0.7272]], "relaxed_in": "r²SCAN+rVV10", "starting_structure": "a calculated one from the Alexandria database"}, "ground_state": {"method": "r²SCAN+rVV10", "program": "our DFT code", "energy_above_hull_meV_per_atom": 151, "magnetic_order": "none"}, "notes_on_the_results": {"notes": ["The remaining notes are on the crystal's structure and ground state.", "The ground state's bands, in r²SCAN+rVV10, touch or overlap only slightly, and that functional can close a real gap."]}, "run_times": {"this_property": ["Our DFT code, r²SCAN+rVV10 single point with Bader charges (11 atoms, 392 k-points): 13 s on 16 vCPUs (AMD EPYC)."]}}